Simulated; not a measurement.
{"material": "I4/mmm ZrH₂(101) on P4/mmm PdHg(110)", "family": "joints between two conductors", "design": {"substrate": "PdHg", "film": "ZrH2", "fit": 1}, "method": "One abrupt interface between two stoichiometric slabs in vacuum, at 0 K, with the film strained to the substrate. Indices are on the axes of each space group's standard setting. Each crystal was relaxed beforehand in r²SCAN+rVV10 in VASP. The learned potential PET-MAD ranked its faces and endings, and with D3 chose the arrangement, and but for magnetic metals and some other magnets set the film's thinning and inner displacements and each slab's far face, which DFT holds as they are. r²SCAN+rVV10 in our DFT code (PAW, 480 eV, dipole correction) relaxed up to 6 Å on each side of the interface, and the same atoms of each slab alone, for up to three pairs of endings. The values are those of the pair with the highest work of separation less the cost of its two cuts, which is the potential's less what the bare slabs gain in DFT.", "check_against_measurements": {"summary": "The works were compared with published values for 30 pairs. The 6 pairs of solid elements, whose values rest on estimated surface energies, were 0.27 J/m² off (root mean square), but the 24 of a metal on a carbide, nitride or boride, mostly measured as liquid drops and then raised by 28% (the median by which the solid metals' calculated surface energies exceed their liquids' measured surface tensions), were 1.3 J/m² too high on average, and their differences hardly beat predicting none (1.15 against 1.26 J/m²). The work functions of 41 faces, nearly all of elements, were 0.31 eV off, and 0.11 eV too low on average. Works between other compounds, and the distance, are unchecked. About a fifth of the library was added after this comparison: most of its magnets, ordered alloys and semimetals, every crystal of over 24 atoms, and those with Pr, Nd or a noble gas.", "properties": {"work of separation": {"bar": "missed, with an error in a change of 1.18 J/m², against a bar of 0.45 and 1.44 for predicting no change", "least_change_taken_as_resolved": "1.45 J/m²"}, "contact potential": {"bar": "missed, with an error in a change of 0.41 eV, against a bar of 0.30 and 0.82 for predicting no change", "least_change_taken_as_resolved": "0.45 eV"}}}, "warnings": ["Nothing tests how far the two crystals would react in time, or whether this interface could be grown. Other faces, endings or oxygen contents can give very different values."], "substrate": {"formula": "PdHg", "space_group": "P4/mmm", "lattice_lengths_A": [3.03, 3.03, 3.791], "face": "(110)", "cells_in_the_ending": 1, "outer_planes_before_relaxing": "PdHg, PdHg at 2.1 Å", "on_the_relaxed_bare_face": "each element's outermost atom lies at a depth of 0.0 Å for Hg and 0.3 Å for Pd", "bare_work_function_eV": 4.51}, "film": {"formula": "ZrH2", "space_group": "I4/mmm", "lattice_lengths_A": [3.508, 3.508, 4.443], "face": "(101)", "cells_in_the_ending": 1, "outer_planes_before_relaxing": "H, Zr at 0.7 Å, H at 1.4 Å, H at 2.8 Å", "on_the_relaxed_bare_face": "each element's outermost atom lies at a depth of 0.0 Å for H and 0.8 Å for Zr", "note": "The lattice lengths are the unstrained crystal's, and the bare levels the strained film's.", "bare_work_function_eV": 3.75}, "fit": "8 cells of ZrH₂(101) on 5 of PdHg(110), with [3-1-3] along [1-1-2], in 81.2 Å² and 156 atoms; the film is strained by +1.9% and +0.3% in the plane and −1.0% along its normal", "values": {"work_of_separation_J_per_m2": 2.09, "shortest_distance_across_A": 1.97, "contact_potential_eV": -0.76}, "standard_errors": {}, "definitions": {"work_of_separation_J_per_m2": "The energy to part the interface into two relaxed slabs, with the film still strained.", "shortest_distance_across_A": "The shortest distance between an atom of the substrate and one of the film.", "contact_potential_eV": "The film's work function less the substrate's, on the bare faces that join."}, "search": ["the learned potential PET-MAD, with D3's dispersion, relaxed 32 placings, and has a work of separation of 2.19 J/m² for this one", "PdHg ends, before relaxing and in one cell of its face, in PdHg, PdHg at 2.1 Å", "ZrH₂ ends, before relaxing and in one cell of its face, in H, Zr at 0.7 Å, H at 1.4 Å, H at 2.8 Å", "PdHg's (110) is (100) on the fcc-like axes that are often used for it"], "other_endings": [], "bonding": "shortest distance across 1.97 Å (H–Pd, the film's atom first); contacts within 1.17 times their covalent radii and 0.7 Å of both atoms' shortest: H–Pd 2.5 per nm² at 1.97 Å, Zr–Pd 8.6 per nm² at 2.91–3.18 Å, Zr–Hg 11.1 per nm² at 2.94–3.23 Å", "structure": {"cell_A": [[-7.581, 4.285, 0.0], [-3.791, -8.57, 0.0], [0.0, 0.0, 35.84]], "symbols": "Pd Hg Pd Hg Pd Hg Pd Hg Pd Hg Pd Hg Pd Hg Pd Hg Pd Hg Pd Hg Pd Hg Pd Hg Pd Hg Pd Hg Pd Hg Pd Hg Pd Hg Pd Hg Pd Hg Pd Hg Pd Hg Pd Hg Pd Hg Pd Hg Pd Hg Pd Hg Pd Hg Pd Hg Pd Hg Pd Hg H Zr H H Zr H H Zr H H Zr H H Zr H H Zr H H Zr H H Zr H H Zr H H Zr H H Zr H H Zr H H Zr H H Zr H H Zr H H Zr H H Zr H H Zr H H Zr H H Zr H H Zr H H Zr H H Zr H H Zr H H Zr H H Zr H H Zr H H Zr H H Zr H H Zr H H Zr H H Zr H", "substrate_atoms": 60, "positions_from_the_learned_potential_A": [[-7.59, -2.14, 7.02], [-5.69, -4.29, 6.67], [-7.59, -4.28, 9.0], [-5.69, -2.14, 9.02], [-7.58, -2.14, 11.14], [-5.69, -4.29, 11.13], [-7.58, -4.28, 13.27], [-5.69, -2.15, 13.27], [-7.59, -2.14, 15.38], [-5.66, -4.28, 15.43], [-7.48, -4.22, 17.64], [-5.62, -2.11, 17.51], [-7.59, 2.14, 7.02], [-5.69, -0.0, 6.67], [-7.59, 0.0, 9.0], [-5.69, 2.14, 9.02], [-7.58, 2.14, 11.14], [-5.69, -0.0, 11.13], [-7.58, -0.0, 13.27], [-5.68, 2.14, 13.26], [-7.56, 2.13, 15.39], [-5.7, 0.01, 15.41], [-7.64, -0.13, 17.62], [-5.66, 2.14, 17.58], [-3.8, -2.14, 7.02], [-1.9, -4.29, 6.67], [-3.8, -4.28, 9.0], [-1.9, -2.14, 9.02], [-3.79, -2.14, 11.14], [-1.9, -4.29, 11.13], [-3.79, -4.28, 13.27], [-1.89, -2.15, 13.26], [-3.77, -2.13, 15.39], [-1.91, -4.29, 15.42], [-3.74, -4.33, 17.7], [-1.85, -2.15, 17.54], [-3.8, 2.14, 7.02], [-1.9, -0.0, 6.67], [-3.8, 0.0, 9.0], [-5.69, -6.43, 9.02], [-3.79, 2.14, 11.14], [-1.9, -0.0, 11.13], [-3.8, -0.0, 13.26], [-5.69, -6.43, 13.25], [-7.58, -6.42, 15.36], [-1.89, -0.01, 15.38], [-3.78, 0.02, 17.52], [-5.7, -6.42, 17.5], [-3.8, -6.43, 7.02], [-9.48, -4.29, 6.67], [-0.0, 0.0, 9.0], [-9.48, -2.14, 9.02], [-3.79, -6.43, 11.14], [-9.48, -4.29, 11.13], [-7.57, 4.28, 13.26], [-9.47, -2.15, 13.26], [-3.8, -6.43, 15.35], [-9.46, -4.31, 15.44], [-0.05, 0.01, 17.56], [-9.54, -2.21, 17.5], [-7.21, -1.24, 29.17], [-8.66, 0.02, 28.32], [-5.9, -2.42, 27.7], [-8.87, 0.19, 26.31], [-6.1, -2.25, 25.57], [-7.58, -0.95, 24.92], [-6.24, -2.13, 23.52], [-7.7, -0.83, 22.86], [-9.17, 0.45, 22.13], [-7.75, -0.77, 20.77], [-5.9, -0.04, 19.95], [-6.41, -1.99, 19.74], [-2.95, -4.99, 29.17], [-4.4, -3.73, 28.32], [-9.21, -1.88, 27.7], [-4.61, -3.56, 26.31], [-9.41, -1.71, 25.57], [-3.31, -4.7, 24.92], [-9.54, -1.6, 23.52], [-3.44, -4.59, 22.88], [-4.91, -3.31, 22.19], [-3.5, -4.57, 20.81], [-9.25, 0.48, 20.03], [-9.72, -1.45, 19.73], [-6.27, -4.46, 29.17], [-7.71, -3.19, 28.32], [-4.95, -5.63, 27.7], [-7.92, -3.02, 26.31], [-5.15, -5.46, 25.57], [-6.63, -4.16, 24.92], [-5.29, -5.35, 23.52], [-6.78, -4.06, 22.88], [-8.23, -2.77, 22.16], [-6.84, -4.04, 20.81], [-4.98, -3.29, 20.13], [-5.49, -5.19, 19.7], [-9.58, -3.92, 29.17], [-3.45, -6.94, 28.32], [-8.27, -5.1, 27.7], [-3.66, -6.77, 26.31], [-8.47, -4.93, 25.57], [-9.95, -3.63, 24.92], [-8.61, -4.82, 23.52], [-10.09, -3.51, 22.87], [-3.96, -6.51, 22.1], [-10.13, -3.46, 20.77], [-8.24, -2.72, 20.09], [-8.79, -4.62, 19.56], [-5.32, -7.67, 29.17], [-6.77, -6.41, 28.32], [-0.21, -0.27, 27.7], [-6.98, -6.23, 26.31], [-0.41, -0.11, 25.57], [-5.68, -7.38, 24.92], [-0.56, 0.01, 23.52], [-5.82, -7.26, 22.85], [-7.28, -5.98, 22.11], [-5.86, -7.22, 20.73], [-4.0, -6.47, 19.98], [-0.67, 0.15, 19.4], [-4.84, 1.43, 29.17], [-6.29, 2.7, 28.32], [-3.53, 0.26, 27.7], [-6.5, 2.87, 26.31], [-3.73, 0.43, 25.57], [-5.21, 1.73, 24.92], [-3.86, 0.55, 23.51], [-5.34, 1.84, 22.86], [-6.81, 3.13, 22.18], [-5.38, 1.86, 20.76], [-7.36, -5.96, 19.97], [-4.01, 0.64, 19.39], [-8.16, 1.97, 29.17], [-2.03, -1.05, 28.32], [-6.84, 0.8, 27.7], [-2.24, -0.88, 26.31], [-7.05, 0.97, 25.57], [-0.94, -2.02, 24.92], [-7.18, 1.09, 23.51], [-1.09, -1.91, 22.88], [-2.55, -0.62, 22.13], [-1.13, -1.88, 20.79], [-6.84, 3.15, 20.11], [-7.4, 1.24, 19.59], [-3.9, -1.78, 29.17], [-5.34, -0.52, 28.32], [-2.58, -2.95, 27.7], [-5.55, -0.34, 26.31], [-2.78, -2.78, 25.57], [-4.26, -1.48, 24.92], [-2.93, -2.67, 23.52], [-4.41, -1.36, 22.87], [-5.87, -0.08, 22.09], [-4.45, -1.3, 20.77], [-2.55, -0.61, 20.05], [-3.15, -2.52, 19.69]], "relaxed_positions_A": [[-7.59, -2.14, 7.02], [-5.69, -4.29, 6.67], [-7.59, -4.28, 9.0], [-5.69, -2.14, 9.02], [-7.58, -2.14, 11.14], [-5.69, -4.29, 11.13], [-7.59, -4.28, 13.28], [-5.69, -2.14, 13.28], [-7.59, -2.15, 15.35], [-5.65, -4.27, 15.44], [-7.47, -4.17, 17.6], [-5.63, -2.09, 17.52], [-7.59, 2.14, 7.02], [-5.69, -0.0, 6.67], [-7.59, 0.0, 9.0], [-5.69, 2.14, 9.02], [-7.58, 2.14, 11.14], [-5.69, -0.0, 11.13], [-7.58, 0.01, 13.28], [-5.68, 2.15, 13.26], [-7.57, 2.15, 15.39], [-5.72, 0.02, 15.44], [-7.68, -0.18, 17.65], [-5.65, 2.13, 17.61], [-3.8, -2.14, 7.02], [-1.9, -4.29, 6.67], [-3.8, -4.28, 9.0], [-1.9, -2.14, 9.02], [-3.79, -2.14, 11.14], [-1.9, -4.29, 11.13], [-3.79, -4.27, 13.27], [-1.89, -2.14, 13.27], [-3.76, -2.13, 15.38], [-1.91, -4.28, 15.44], [-3.74, -4.3, 17.69], [-1.79, -2.14, 17.58], [-3.8, 2.14, 7.02], [-1.9, -0.0, 6.67], [-3.8, 0.0, 9.0], [-5.69, -6.43, 9.02], [-3.79, 2.14, 11.14], [-1.9, -0.0, 11.13], [-3.8, -0.0, 13.27], [-5.7, -6.42, 13.25], [-7.59, -6.42, 15.36], [-1.91, 0.0, 15.42], [-3.8, -0.02, 17.56], [-5.73, -6.42, 17.52], [-3.8, -6.43, 7.02], [-9.48, -4.29, 6.67], [-0.0, 0.0, 9.0], [-9.48, -2.14, 9.02], [-3.79, -6.43, 11.14], [-9.48, -4.29, 11.13], [-7.58, 4.27, 13.27], [-9.48, -2.14, 13.26], [-3.82, -6.43, 15.32], [-9.47, -4.31, 15.45], [-0.02, 0.05, 17.55], [-9.58, -2.2, 17.5], [-7.1, -1.34, 29.16], [-8.55, -0.08, 28.31], [-5.78, -2.51, 27.68], [-8.76, 0.1, 26.29], [-5.99, -2.34, 25.56], [-7.47, -1.04, 24.9], [-6.2, -2.17, 23.51], [-7.69, -0.85, 22.86], [-9.16, 0.43, 22.16], [-7.76, -0.75, 20.78], [-5.94, 0.01, 20.03], [-6.4, -1.96, 19.77], [-2.84, -5.09, 29.16], [-4.29, -3.82, 28.31], [-9.1, -1.98, 27.68], [-4.5, -3.65, 26.29], [-9.3, -1.81, 25.56], [-3.2, -4.79, 24.9], [-9.51, -1.63, 23.51], [-3.44, -4.61, 22.86], [-4.9, -3.32, 22.19], [-3.51, -4.56, 20.81], [-9.28, 0.5, 20.06], [-9.73, -1.44, 19.79], [-6.15, -4.55, 29.16], [-7.6, -3.29, 28.31], [-4.84, -5.73, 27.68], [-7.81, -3.12, 26.29], [-5.04, -5.56, 25.56], [-6.52, -4.26, 24.9], [-5.26, -5.39, 23.5], [-6.77, -4.07, 22.86], [-8.21, -2.78, 22.15], [-6.84, -4.04, 20.79], [-4.98, -3.29, 20.12], [-5.51, -5.19, 19.73], [-9.47, -4.02, 29.16], [-3.34, -7.04, 28.31], [-8.15, -5.19, 27.68], [-3.55, -6.87, 26.29], [-8.36, -5.02, 25.56], [-9.84, -3.72, 24.9], [-8.58, -4.85, 23.51], [-10.07, -3.52, 22.85], [-3.95, -6.53, 22.12], [-10.13, -3.45, 20.76], [-8.23, -2.69, 20.06], [-8.83, -4.61, 19.57], [-5.21, -7.77, 29.16], [-6.65, -6.5, 28.31], [-0.1, -0.37, 27.68], [-6.86, -6.33, 26.29], [-0.3, -0.2, 25.56], [-5.57, -7.47, 24.9], [-0.52, -0.02, 23.51], [-5.8, -7.28, 22.83], [-7.26, -6.0, 22.11], [-5.87, -7.2, 20.72], [-4.01, -6.43, 20.0], [-0.72, 0.17, 19.39], [-4.73, 1.34, 29.16], [-6.18, 2.6, 28.31], [-3.42, 0.17, 27.68], [-6.39, 2.78, 26.29], [-3.62, 0.33, 25.56], [-5.1, 1.63, 24.9], [-3.83, 0.52, 23.5], [-5.33, 1.83, 22.84], [-6.8, 3.11, 22.16], [-5.4, 1.89, 20.77], [-7.4, -5.93, 19.98], [-4.04, 0.66, 19.39], [-8.05, 1.87, 29.16], [-1.92, -1.15, 28.31], [-6.73, 0.7, 27.68], [-2.13, -0.97, 26.29], [-6.93, 0.87, 25.56], [-0.83, -2.11, 24.9], [-7.14, 1.06, 23.5], [-1.08, -1.92, 22.87], [-2.54, -0.64, 22.15], [-1.14, -1.87, 20.79], [-6.88, 3.17, 20.09], [-7.42, 1.26, 19.6], [-3.78, -1.88, 29.16], [-5.23, -0.61, 28.31], [-2.47, -3.05, 27.68], [-5.44, -0.44, 26.29], [-2.67, -2.88, 25.56], [-4.15, -1.58, 24.9], [-2.89, -2.7, 23.51], [-4.39, -1.37, 22.87], [-5.85, -0.1, 22.12], [-4.46, -1.29, 20.77], [-2.58, -0.58, 20.08], [-3.16, -2.49, 19.7]], "largest_force_eV_per_A": 0.03}, "run_times": ["structure search with the learned potential PET-MAD and D3 (156 atoms): 181 s on 16 vCPUs (AMD EPYC).", "r²SCAN+rVV10 relaxation of a slab in our DFT code, 3 runs (60 to 156 atoms): 98 to 396 s each on 16 vCPUs (Intel Xeon).", "r²SCAN+rVV10 single point of a slab in our DFT code, 3 runs (60 to 156 atoms): 83 to 738 s each on 16 vCPUs (Intel Xeon)."]}